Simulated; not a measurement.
{"formula": "SrMgSnCl6", "space_group": "P4_2nm", "property": "orbital make-up of the electronic states", "method": {"name": "r²SCAN+rVV10, with Löwdin's projections of the states", "program": "our DFT code", "known_error": "In our tests on 61 crystals, our DFT code and VASP agreed within 0.05 eV on a centre and 1 point on a share nine times in ten, but another choice of orbitals often changes a share by 10 to 60% of itself, and typically moves a centre by 0.1 eV, or by 0.3 for an early metal's d and 0.7 for a metal's p."}, "notes": ["Our DFT code projects the states on free atoms' orbitals, made orthogonal by Löwdin's method, and our own script averages over energy, so counts and shares are approximate.", "A shell's centre is the mean energy of the middle 80% of its filled states, over all its element's atoms, and its marks are the means around their 10% and 90% points. Its count includes its share of the bonds, so a formally empty shell has one too.", "Energies are from the valence-band top, and states are counted down to −17 eV. A shell may have gaps between its marks, so its centre is a mean and needn't be a level. Weight in a distant band can pull a mark far out, and the centre too.", "The shares of the highest filled and the lowest empty state are means over any states that are degenerate with them. Those within 0.3 eV can differ, since a flatter band nearby can outweigh that state.", "The rest of the states lies in shells that aren't named, such as most elements' outer s, or in no orbital, as between the atoms. Most metals' empty p shells aren't projected on, so their neighbours' counts and shares take in part of that weight.", "The empty d shell of Sr is projected on for the shares, and not for the counts.", "The d shell of Sr is wide enough to take in part of the neighbours' states, so its weight in the filled states can be too high.", "These states are calculated without spin–orbit coupling, which would split Sn 5p.", "The remaining notes are on the crystal's structure and ground state.", "The gap of a halide in r²SCAN+rVV10 is typically 25 to 35% too narrow, by our tests.", "With spin–orbit coupling a gap in r²SCAN+rVV10 is usually too narrow, so it needn't be nearer the real one than the gap without."], "values": {"filled_shells": {"Sn 5s": {"electrons_per_atom": 2.0, "centre_eV": -4.3, "lower_mark_eV": -7.1, "upper_mark_eV": -0.1}, "Sn 5p": {"electrons_per_atom": 1.3, "centre_eV": null, "lower_mark_eV": null, "upper_mark_eV": -2.5}, "Cl 3p": {"electrons_per_atom": 5.7, "centre_eV": -2.42, "lower_mark_eV": -3.8, "upper_mark_eV": -1.4}}, "shares_within_0.3_eV_of_the_valence_band_top_percent": {"Cl 3p": 63, "Sn 5s": 33, "Sr 4d": 2, "the rest": 3}, "shares_within_0.3_eV_of_the_conduction_band_bottom_percent": {"Sn 5p": 69, "Cl 3p": 13, "Sr 4d": 3, "the rest": 15}, "shares_of_the_highest_filled_state_percent": {"Cl 3p": 64, "Sn 5s": 33, "Sr 4d": 1, "the rest": 2}, "shares_of_the_lowest_empty_state_percent": {"Sn 5p": 66, "Cl 3p": 9, "Sr 4d": 3, "the rest": 22}}, "structure": {"cell": {"a": 6.397, "c": 12.437}, "sites": [["Sr", "2a", 0, 0, 0], ["Mg", "2a", 0, 0, 0.3337], ["Sn", "2a", 0, 0, 0.6676], ["Cl", "4c", 0.1852, 0.1852, 0.4836], ["Cl", "4c", 0.1892, 0.1892, 0.1861], ["Cl", "4c", 0.2192, 0.2192, 0.8323]], "relaxed_in": "r²SCAN+rVV10", "starting_structure": "a calculated one from the Alexandria database"}, "ground_state": {"method": "r²SCAN+rVV10", "program": "our DFT code", "energy_above_hull_meV_per_atom": 78, "magnetic_order": "none"}, "notes_on_the_results": {"notes": ["Part of Sn 5p lies far down, among the s bands, which pull its lower mark down to −14.6 eV, and can pull its centre too, which comes out at −5.06 eV, so neither is given as a value."]}, "run_times": {"this_property": ["Our DFT code, r²SCAN+rVV10 single point with density of states, 2 runs (18 atoms, 48 k-points, 405-point k-mesh for the density of states): 62 s each on 16 vCPUs (Intel Xeon).", "Of these, the runs added for the analysis of the shells (methods run: r²SCAN+rVV10) used 17 vCPU-minutes.", "Of these, the runs added for the analysis of the band edges (methods run: r²SCAN+rVV10) used 17 vCPU-minutes.", "A calculation may also rest on runs that weren't added for it."]}}